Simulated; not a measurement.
{"formula": "HfTiMnRh", "space_group": "P4mm", "property": "optical response and colour of a metal", "method": {"name": "r²SCAN", "program": "dft", "known_error": "In our tests on 21 metals, its reflectance near 633 nm missed the measured one by 4 percentage points in the median, but by 19 to 28 in copper, TiN and AuAl₂, and in an earlier test by 38 in VN."}, "notes": ["The spectrum is that of independent particles, without local fields or spin–orbit coupling. The free electrons' damping isn't calculated, but taken as 0.1 eV. The transitions between bands are smeared by 0.1 eV, and their lifetimes, which would smooth peaks and dips, are left out.", "A reflectance is a flat surface's at normal incidence, and the colour is that of its mirror reflection in daylight. They and ε are means over polarisations. The film is free-standing and has that mean ε, and the sunlight is AM1.5G. The sphere is far smaller than the wavelength, and a value for a range is a mean over photon energy. The dip is the lowest clear local minimum from 390 to 750 nm, and its place is only rough.", "The lowest plasmon is taken as the first energy at which ε₁ rises through zero with an ε₂ under 2, or under 5 if that zero is sharp. The strongest peak of energy loss can lie far higher. Over 8 eV ε₁ often grazes zero, so the plasmon can be many eV wide, and another zero could have counted. Its energy hasn't been tested against measurement."], "values": {"unscreened_plasma_energy_of_free_electrons_eV": 2.72, "least_unscreened_plasma_energy_over_polarisations_eV": 2.27, "polarisation_of_plasmon_and_onset": "across c", "lowest_plasmon_eV": 10.36, "interband_onset_eV": null, "reflectance_percent": {"450 nm": 57, "550 nm": 53, "633 nm": 52, "650 nm": 53}, "permittivity_at_633_nm": {"ε1": 8.8, "ε2": 23}, "dip_in_reflectance": {"wavelength_nm": 620, "reflectance_percent": 52}, "interband_ε2": {"0.5 eV": 84, "0.75 eV": 56, "1 eV": 40, "1.25 eV": 31, "1.5 eV": 27, "2 eV": 23, "3 eV": 24, "5 eV": 13}, "colour_CIELAB": {"L*": 78, "a*": 1, "b*": -3, "C*": 3}, "sunlight_absorbed_by_an_opaque_piece_percent": 43, "daylight_through_a_10_nm_film_percent": 17, "width_of_hyperbolic_range_eV": 0.0, "absorption_of_a_small_sphere_in_water_um2_per_um3": {"400 to 700 nm": 9.1, "700 to 1350 nm": 4.2}, "mean_interband_ε2_from_800_to_2500_nm": 45}, "structure": {"cell": {"a": 3.102, "c": 6.248}, "sites": [["Hf", "1a", 0, 0, 0], ["Ti", "1a", 0, 0, 0.4725], ["Mn", "1b", 0.5, 0.5, 0.2517], ["Rh", "1b", 0.5, 0.5, 0.7274]], "relaxed_in": "r²SCAN", "starting_structure": "a calculated one from the Alexandria database"}, "ground_state": {"method": "r²SCAN", "program": "dft", "energy_above_hull_meV_per_atom": 31, "magnetic_order": "none"}, "notes_on_the_results": {"notes": ["The free electrons' plasma energy is 2.72 eV (2.9 across c and 2.3 along c). The plasmon is given for light polarised across c, where the crystal conducts best. That polarisation's ε₁ first rises through zero at 0.30 eV, but with an ε₂ of 108 that is too damped to count as a plasmon. The lowest zero that is sharp, or has little loss, is the plasmon at 10.36 eV.", "For light polarised across c, the ε₂ of the transitions between bands is already over 1 at 0.3 eV, the lowest energy that is looked at, so no onset is given. A clear window, in which it stays under 1 just above the plasmon, is looked for only where the plasmon lies under 5 eV.", "The absorption of a small sphere of it in water has no strong, clear peak between 0.5 and 5 eV, but rises to 42 μm² per μm³ by 5 eV. The sphere's plasmon needs ε₁ near −3.5 and a small ε₂.", "From 3.81 eV to 4.41 eV, ε₁ is negative for one polarisation and positive for another, and that is the widest of several such stretches. But to count as hyperbolic it has to be larger in size than ε₂ in both, and no such range is 0.05 eV wide. Within that stretch it comes nearest at 4.20 eV, where ε is −5.4 + 15i across c and 1.3 + 15i along c."]}, "run_times": {"this_property": ["r²SCAN single point with independent-particle optics (4 atoms, 968 k-points, 484-point k-mesh for the optics, 76 bands, k·p interpolation between the k-points): 44 s on 4 vCPUs (AMD EPYC)."]}}